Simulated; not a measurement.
{"formula": "KAmGeS4", "space_group": "P2_1", "property": "electric field gradients and quadrupole couplings", "method": {"name": "r²SCAN+rVV10", "program": "dft", "known_error": "In our tests on 74 crystals, none a known magnet or with a U, 83 quadrupole couplings lay typically 10% from the measured ones, but small ones can be far off, and in four salts with nearly degenerate d orbitals Fe's Mössbauer splittings were mostly 1.6 to 3 times too large."}, "notes": ["The gradients are for atoms at rest. Vzz is the tensor's principal value of largest size. A coupling is the size of eQVzz/h, for the isotope's tabulated quadrupole moment Q (Stone, IAEA, INDC(NDS)-0833, 2021). A site's number counts its element's sites in the structure's order.", "Spin–orbit coupling is left out, which can move the gradients at and beside Am. In our tests it moved some heavy elements' by next to nothing, and Bi's in Bi₂Se₃ by over half.", "The gradients are those of the magnetic state, whose order, uneven filling of the orbitals or slight distortion can give a site a gradient or an asymmetry that the structure's symmetry forbids. Where it makes a site's atoms differ, the largest is given. An NQR line leaves out the hyperfine field of that order, which would split it.", "The remaining notes are on the crystal's structure and ground state.", "Nearly all the compounds of Am from which the hull is built are copies of like elements' compounds, so a missing competing phase is likelier than usual.", "A partly filled 5f shell has several states in r²SCAN, and a calculation can end in one that is up to 0.1 eV per atom above the lowest, with another gap and another ranking of the magnetic orders. In our tests against measurement, r²SCAN bound trivalent americium too weakly, by about 0.8 eV for each Am atom, and tetravalent by 0.4. So it can make americium divalent where it really isn't.", "The ground state's moments on americium are the spins alone, without the orbital moments that spin–orbit coupling brings. In trivalent americium, the usual kind, the orbital moment cancels the spin, so americium may really have no moment.", "r²SCAN puts the filled 5f levels of americium too high and the empty ones too low, so the real gap may be much wider than r²SCAN's.", "The ground state's two gaps alone don't show whether spin–orbit coupling has inverted the bands.", "With spin–orbit coupling a gap in r²SCAN+rVV10 is usually too narrow, unless the bands are inverted, so it needn't be nearer the real one than the gap without.", "r²SCAN+rVV10 can choose the wrong magnetic order, or give one to a crystal that really has none."], "caution": "The crystal's structure or ground state is in some doubt; see the notes after the results.", "values": {"sites": {"K": {"Vzz_1e21_V_per_m2": 0.9, "asymmetry": 0.26, "Vzz_axis": "at 48° to its shortest bond (to S)", "isotope": "39K", "quadrupole_coupling_size_MHz": 1.31, "highest_NQR_line_MHz": 0.66}, "Am": {"Vzz_1e21_V_per_m2": null}, "Ge": {"Vzz_1e21_V_per_m2": -2.67, "asymmetry": 0.61, "isotope": "73Ge", "quadrupole_coupling_size_MHz": 12.7, "highest_NQR_line_MHz": 2.04}, "S1": {"Vzz_1e21_V_per_m2": 12.0, "asymmetry": 0.13, "isotope": "33S", "quadrupole_coupling_size_MHz": 20.1, "highest_NQR_line_MHz": 10.1}, "S2": {"Vzz_1e21_V_per_m2": 14.4, "asymmetry": 0.09, "isotope": "33S", "quadrupole_coupling_size_MHz": 24.1, "highest_NQR_line_MHz": 12.1}, "S3": {"Vzz_1e21_V_per_m2": 12.2, "asymmetry": 0.02, "isotope": "33S", "quadrupole_coupling_size_MHz": 20.4, "highest_NQR_line_MHz": 10.2}, "S4": {"Vzz_1e21_V_per_m2": 12.7, "asymmetry": 0.05, "isotope": "33S", "quadrupole_coupling_size_MHz": 21.2, "highest_NQR_line_MHz": 10.6}}}, "structure": {"cell": {"a": 6.584, "b": 6.706, "c": 8.494, "beta": 107.61}, "sites": [["K", "2a", 0.2378, 0, 0.4366], ["Am", "2a", 0.2657, 0.0248, 0.9432], ["Ge", "2a", 0.2812, 0.4793, 0.1819], ["S", "2a", 0.0717, 0.4217, 0.9275], ["S", "2a", 0.0825, 0.472, 0.3464], ["S", "2a", 0.4725, 0.7428, 0.7726], ["S", "2a", 0.4771, 0.7522, 0.2091]], "relaxed_in": "r²SCAN+rVV10", "starting_structure": "a guess, made by putting other elements into another crystal's structure, with its cell estimated from like compounds, by learned potentials and a fit to DFT's volumes"}, "ground_state": {"method": "r²SCAN+rVV10", "program": "dft", "energy_above_hull_meV_per_atom": 0, "magnetic_order": "ferromagnetic", "kind_of_order_is_decided_in_this_method": false}, "notes_on_the_results": {"notes": ["In 10²¹ V/m², Vzz comes out as −10.0 (asymmetry 0.78) at Am. That isn't given as a value, since the f shell may be partly filled, and this calculation can't be relied on for which of its orbitals are filled.", "The remaining notes are on the crystal's structure and ground state.", "The magnetic order is undecided, since the lowest states are too close to rank with confidence."]}, "run_times": {"this_property": ["r²SCAN+rVV10 single point with electric field gradients (14 atoms, 120 k-points, spin-polarised): 2.2 min on 16 vCPUs (Intel Xeon)."]}}